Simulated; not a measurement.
{"formula": "KCdPdCl6", "space_group": "C2", "property": "magnetic ground state among collinear orders", "method": {"name": "r²SCAN+rVV10", "program": "dft", "known_error": "On insulators without a U in our tests, it told rightly whether a magnet has a net moment or is an antiferromagnet in 124 of 135, missed measured ordered moments by 0.4 μB on average, and gave an order to 9 of 22 that really have none. Its competing phases and elements may have used any of our builds. Put on one zero, their energies agreed within 0.13 meV per atom in nine of ten, but about one magnetic run in fifty ended in another state."}, "notes": ["The moments are spins alone, and a site's is that within a sphere whose radius is about 0.4 of its atom's shortest bond.", "A label such as Cl3 counts that element's sites, in the structure's order.", "Without a U, the gap in r²SCAN+rVV10 of a compound with moments on an open d shell can be several times too narrow."], "caution": "Some of these results are doubtful; see the notes after them.", "structure": {"cell": {"a": 6.729, "b": 10.952, "c": 6.718, "beta": 92.68}, "sites": [["K", "2a", 0, 0, 0], ["Cd", "2b", 0, 0.676, 0.5], ["Pd", "2b", 0, 0.3294, 0.5], ["Cl", "4c", 0.1384, 0.483, 0.7032], ["Cl", "4c", 0.1666, 0.1826, 0.6999], ["Cl", "4c", 0.2041, 0.8161, 0.7323]], "relaxed_in": "r²SCAN+rVV10", "starting_structure": "a calculated one from the Alexandria database"}, "values": {"magnetic_order": "antiferromagnetic", "kind_of_order_is_decided_in_this_method": false, "net_moment_μB_per_formula_unit": 0.0, "site_moments_μB": {"Pd": [0.54, -0.54], "Cl3": [0.15, -0.15]}, "list_of_orders": [{"order": "the ground state's order (spins opposed in half of the Pd–Pd pairs at 6.43 Å and half at 6.72 Å)", "energy_meV_per_magnetic_atom": -0.9}, {"order": "spins opposed in none of the Pd–Pd pairs at 6.43 Å and half at 6.72 Å", "energy_meV_per_magnetic_atom": -0.8}, {"order": "spins opposed in all of the Pd–Pd pairs at 6.43 Å and half at 6.72 Å", "energy_meV_per_magnetic_atom": -0.5}, {"order": "spins opposed in half of the Pd–Pd pairs at 6.43 Å and all at 6.72 Å", "energy_meV_per_magnetic_atom": -0.2}, {"order": "parallel spins", "energy_meV_per_magnetic_atom": 0}]}, "ground_state": {"method": "r²SCAN+rVV10", "program": "dft", "energy_above_hull_meV_per_atom": 64}, "notes_on_the_results": {"notes": ["By their coarse meshes of k-points, the list's energies can be several meV off.", "The magnetic order is undecided, since the lowest states are too close to rank with confidence. One of them has a net moment of 1.0 μB per formula unit, and the values are for another. Spins are opposed in half of the Pd–Pd pairs at 6.43 Å and in half at 6.72 Å. The spins form alternating (110) layers, 5.7 Å apart. With its spins parallel, the net moment is 1.00 μB per formula unit, which counts the spin outside the spheres too.", "This is the lowest state found from seven collinear starts. The list's distances and energies, per Pd, are from rougher runs with fewer k-points, on the structure relaxed from parallel spins. With the full k-points, and relaxed only where that promised a gain, this state lies 0.9 meV per Pd below parallel spins. Relaxing this order promised next to no gain, so its structure is the one to which the parallel start relaxed. The gap depends on the order: in r²SCAN+rVV10 and on the same k-points, another state, with a net moment of 1.0 μB per formula unit, has a gap that is 0.07 eV narrower. The list leaves out further states, from +0.2 up."]}}